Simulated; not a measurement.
{"formula": "Ni4Zn3Sn", "space_group": "I4/mmm", "property": "Bader charges", "method": {"name": "r²SCAN, with Bader's analysis of the density", "program": "our DFT code", "known_error": "In our tests on over 100 crystals, our DFT code's and VASP's mean charges of an element differed by 0.01 e in the median, and by about 0.3 e at most, in perchlorates, where our DFT code's match a calculation with all the electrons."}, "notes": ["A Bader charge is not an oxidation state: in a salt it's usually smaller, and in an alloy it also counts how the atoms share the space.", "Our own script averages the atoms' charges, and gives any maximum of the density on a bond between two like atoms of a non-metal or metalloid to those atoms.", "Electrons between the atoms, as in an electride, count as an atom's unless the density has a maximum there.", "The values leave out spin–orbit coupling."], "structure": {"cell": {"a": 3.985, "c": 12.6}, "sites": [["Ni", "8g", 0, 0.5, 0.1318], ["Zn", "2a", 0, 0, 0], ["Zn", "4e", 0, 0, 0.2474], ["Sn", "2b", 0, 0, 0.5]], "relaxed_in": "r²SCAN", "starting_structure": "a calculated one from the Alexandria database"}, "values": {"mean_charges_e": {"Ni": -0.27, "Zn": 0.25, "Sn": 0.35}, "mean_basin_volumes_Å3": {"Ni": 12.4, "Zn": 11.5, "Sn": 16.1}}, "ground_state": {"method": "r²SCAN", "program": "our DFT code", "energy_above_hull_meV_per_atom": 53, "magnetic_order": "none"}, "run_times": {"this_property": ["Our DFT code, r²SCAN single point with Bader charges (8 atoms, 972 k-points): 29 s on 4 vCPUs (AMD EPYC)."]}}